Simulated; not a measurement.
{"formula": "Na2S", "space_group": "Fm-3m", "property": "the elastic constants, and the bulk, shear and Young's moduli", "method": {"name": "small strains, starting from the crystal as relaxed in r²SCAN", "program": "our DFT code", "run_in": "r²SCAN", "as_run": ["Our DFT code strained the relaxed crystal, in r²SCAN."], "in_general": "The cell is strained slightly along each independent direction, its atoms are relaxed, and the elastic constants are read from the stresses, in the ground state's own method and magnetic order. The moduli are Hill's means for a dense polycrystal at 0 K. They say how a perfect crystal gives at first, and nothing of when it yields or breaks. Our DFT code, VASP or ABINIT gives the forces and stresses, and our own scripts fit the constants to them. Outside our DFT code they also relax the atoms, and they correct VASP's stress for its cutoff."}, "notes": ["Our DFT code strained the relaxed crystal, in r²SCAN."], "structure": {"cell": {"a": 6.511}, "sites": [["Na", "8c", 0.25, 0.25, 0.25], ["S", "4a", 0, 0, 0]], "relaxed_in": "r²SCAN", "starting_structure": "a measured one from the Crystallography Open Database"}, "values": {"bulk_modulus_in_GPa": 31, "shear_modulus_in_GPa": 20, "Young's_modulus_in_GPa": 49}, "notes_on_the_results": {"notes": ["Elastic constants in GPa (atoms relaxed under strains of about 1%): C₁₁ = 57.9, C₁₂ = 17.2, C₄₄ = 19.3.", "A polycrystal, by Hill's mean: bulk modulus 30.8 GPa, shear modulus 19.7 GPa, Young's modulus 48.7 GPa, Poisson's ratio 0.24."]}, "run_times": {"this_calculation": ["Our DFT code, r²SCAN relaxation in a fixed cell for the elastic constants, 2 runs (3 atoms, 7×7×7 k-mesh, 3 steps): 4 to 9 s each on 4 vCPUs."]}}